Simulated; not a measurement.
{"formula": "VAgAl2", "space_group": "P4/mmm", "property": "plasma frequency and Fermi velocity", "method": {"name": "r²SCAN", "program": "The DFT code and BoltzTraP2 26.3.1", "known_error": "In our tests on 28 metals, its plasma frequencies missed the measured ones by 13% in the median and were mostly too high, most of all in the magnets Fe and FeSn, at 1.7 and 2.6 times the measured."}, "notes": ["BoltzTraP2 interpolated the bands from 387 irreducible k-points. The sums over the Fermi surface are at 300 K, without spin–orbit coupling. The plasma frequency is Drude's, unscreened. All electrons are taken to have one mean free path λ, which isn't calculated. Correlations that make electrons heavier are left out.", "These are the figures of the magnetic order that is given, and can change much with that order."], "caution": "The crystal's structure or ground state is in some doubt; see the notes after the results.", "values": {"plasma_frequency_eV": 3.29, "rms_fermi_velocity_1e5_m_per_s": 4.69, "resistivity_times_mean_free_path_1e-16_ohm_m2": 22.7, "lowest_plasma_frequency_eV": 2.61, "highest_plasma_frequency_eV": 3.58, "resistivity_times_mean_free_path_along_best_axis_1e-16_ohm_m2": 18.6, "resistivity_times_mean_free_path_along_worst_axis_1e-16_ohm_m2": 40.8}, "structure": {"cell": {"a": 2.761, "c": 7.983}, "sites": [["V", "1a", 0, 0, 0], ["Ag", "1b", 0, 0, 0.5], ["Al", "2h", 0.5, 0.5, 0.2351]], "relaxed_in": "r²SCAN", "starting_structure": "a calculated one from the Alexandria database"}, "ground_state": {"method": "r²SCAN", "program": "dft", "energy_above_hull_meV_per_atom": 93, "magnetic_order": "antiferromagnetic"}, "notes_on_the_results": {"notes": ["The plasma frequency is 3.58 eV in the ab plane and 2.61 along c, with a root mean square of 3.29. On their own k-mesh, these sums have 0.29 states per eV and atom at the Fermi level.", "The resistivity times λ is 18.6 × 10⁻¹⁶ Ω m² in the ab plane and 40.8 along c, with a harmonic mean of 22.7.", "The remaining notes are on the crystal's structure and ground state.", "Only some starts reach its moments, and DFT often gives such a metal moments that the real one lacks, so this one's may not be real."]}, "run_times": {"this_property": ["r²SCAN single point with band energies, 5 runs (8 atoms, 1,728 k-points, spin-polarised): from 17 s (bands at 161 k-points) to 26 s (bands at 320 k-points) on 16 vCPUs (AMD EPYC), summing to 1.9 min.", "BoltzTraP2, band interpolation and Boltzmann transport, 3 runs (8 atoms, 10 bands): from 4 s (65 irreducible k-points) to 7 s (387 irreducible k-points) on 4 vCPUs (AMD EPYC), summing to 16 s.", "Together these used 31 vCPU-minutes."]}}